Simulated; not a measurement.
{"material": "RhTe₂ on AlN(0001)", "family": "contacts to nitride semiconductors", "design": {"semiconductor": "AlN", "face": "(0001)", "contact": "RhTe2"}, "name": "RhTe₂ on AlN(0001)", "semiconductor": "AlN", "semiconductor_face": "(0001)", "contact": "RhTe2", "contact_structure": "relaxed from COD 1538719", "contact_space_group": "P-3m1", "spin": "none, so any magnetic order is left out", "terminating_element": null, "segregated_element": null, "method": "Periodic cells of alternating semiconductor and contact, each with two interfaces and its own orientation of the contact, which takes the strain. The learned potential PET-MAD chose each cell's endings and arrangement. Our DFT code then relaxed all but the semiconductor's middle in r²SCAN (PAW, 480 eV). A barrier joins r²SCAN's Fermi level to the bulk's HSE06 band edges through the electrostatic potential in that middle, with spin–orbit coupling in the valence edge. It is the named face's, and the interface energy is the mean of that face's and the opposite one's. The interface energy is against the bulk semiconductor and the strained contact, whose strain energy is the learned potential's, at the chemical potentials given, which are in the middle of any range that is left free, and against the pure element for any added atoms. That with no reservoir has each cell at the potentials that favour it least, of those that the two crystals allow. A relaxation has settled once its forces are under 0.12 eV/Å and the next step promises under 0.03 eV, or once they are under 0.35 eV/Å and two steps have gained under 0.03 eV.", "check_against_measurements": {"summary": "This method failed its comparison with measurements on such contacts. Against published electron barriers of 13 contacts on GaN and AlN, it was 1.16 eV off (root mean square), though studies of n-type and p-type layers differ by more than that among themselves. Within one study, the difference between two contacts was 1.00 eV off, which is worse than the 0.42 eV of predicting none. AlGaN₂, BN, most compounds and interface energies are unchecked. That comparison came before the search was made to favour stoichiometric faces, and a rerun of most of its cases was still worse than predicting none. The calculated gaps of GaN and AlN are 3.15 and 5.61 eV, against a measured 3.43 (Liu et al., MRS Proceedings) and 6.02 (Physical Review B 82, 075208, 2010). So these values are this method's, and aren't known to be a real contact's.", "properties": {}}, "notes": ["on this polar face the barrier is rough, as the potential's slope in the semiconductor's middle is followed in a straight line to the face", "every interface is clean and at 0 K; the search lets the outer 3 to 4 Å of each crystal mix, which for a reactive metal can take up most or all of the contact, as that may be only 11 Å thick", "the search is short and can miss the lowest arrangement, and the barriers have no image lowering or band bending", "the k-mesh is shifted to leave out the zone's centre, so states at a band's very edge aren't sampled; a negative barrier means that the Fermi level lies in the band, and its size is rough", "VASP supplied the band edges' small steps from the k-mesh to the true extrema, and the spin–orbit shift", "in choosing the cells, any more or less N than a stoichiometric face has was priced at whichever end of the semiconductor's range of chemical potentials favours it least", "the search could add or remove outer atoms, so the element that meets the contact needn't be the one that usually ends this face"], "electron_barrier_eV": 1.88, "hole_barrier_eV": 3.73, "hse06_band_gap_eV": 5.61, "interface_energy_J_per_m2": 2.13, "interface_energy_with_no_reservoir_J_per_m2": 2.21, "values_are": "means over the cells", "cells_without_a_result": 0, "barrier_standard_error_eV": 0.38, "barrier_standard_error_is": "from these cells' scatter", "chemical_potentials_against_the_elements_eV": {"Al": -1.63, "N": -1.63, "Rh": -0.65, "Te": -0.33}, "cells": [{"contact_face": "(0001)", "contact_strains_percent": [4.3, 4.3], "area_angstrom2": 58.5, "formula": "Al63N63Rh9Te20", "electron_barrier_eV": 2.26, "hole_barrier_eV": 3.35, "interface_energy_J_per_m2": 2.02, "rough_electron_barrier_at_the_opposite_face_eV": 4.16, "k_mesh": [4, 4, 1], "largest_force_eV_per_angstrom": 0.021, "relaxation_settled": true, "thickest_mixed_layer_angstrom": 0.0, "contact_atoms": 29, "contact_atoms_over_3.6_angstrom_from_the_semiconductors": 18, "structure_from_the_learned_potential": {"lattice_angstrom": [[-1.553, 8.069, 0.0], [-6.212, -5.38, 0.0], [0.809, 0.147, 35.949]], "species": ["Te", "Te", "Te", "Te", "Rh", "Rh", "Rh", "Rh", "Te", "Te", "Te", "Te", "N", "N", "N", "N", "N", "N", "N", "Al", "Al", "Al", "Al", "Al", "Al", "Al", "N", "N", "N", "N", "N", "N", "N", "Al", "Al", "Al", "Al", "Al", "Al", "Al", "N", "N", "N", "N", "N", "N", "N", "Al", "Al", "Al", "Al", "Al", "Al", "Al", "N", "N", "N", "N", "N", "N", "N", "Al", "Al", "Al", "Al", "Al", "Al", "Al", "N", "N", "N", "N", "N", "N", "N", "Al", "Al", "Al", "Al", "Al", "Al", "Al", "N", "N", "N", "N", "N", "N", "N", "Al", "Al", "Al", "Al", "Al", "Al", "Al", "N", "N", "N", "N", "N", "N", "N", "Al", "Al", "Al", "Al", "Al", "Al", "Al", "N", "N", "N", "N", "N", "N", "N", "Al", "Al", "Al", "Al", "Al", "Al", "Al", "N", "N", "N", "N", "N", "N", "N", "Al", "Al", "Al", "Al", "Al", "Al", "Al", "Te", "Te", "Te", "Te", "Rh", "Te", "Te", "Te", "Te", "Rh", "Rh", "Rh", "Rh", "Te", "Te", "Te", "Te"], "cartesian_positions_angstrom": [[-5.778, -3.76, -14.947], [-2.698, -1.146, -14.849], [-3.516, 3.014, -14.796], [-6.63, 0.297, -14.798], [-1.897, 1.14, -13.618], [-5.052, -1.541, -13.572], [-5.824, 2.561, -13.506], [-2.754, 5.206, -13.41], [-1.857, 7.539, -12.363], [-1.233, 3.302, -12.359], [-4.082, 0.569, -12.321], [-5.243, 4.821, -12.283], [-3.203, 0.051, -10.314], [-0.066, -0.051, -10.296], [-1.502, 2.75, -10.294], [-4.565, -2.769, -10.28], [-6.216, -0.013, -10.15], [-4.669, 2.7, -10.092], [-3.138, 5.38, -10.024], [-6.177, -3.608, -9.74], [-4.712, -0.918, -9.686], [-6.177, 1.75, -9.675], [-3.13, 1.845, -9.678], [-1.645, -0.927, -9.662], [-1.555, 4.573, -9.618], [-4.6, 4.431, -9.523], [-6.203, -3.587, -7.836], [-4.639, -0.922, -7.774], [-3.076, 1.786, -7.773], [-1.569, -0.853, -7.762], [-6.239, 1.796, -7.745], [-1.55, 4.461, -7.714], [-4.676, 4.48, -7.651], [-6.208, -0.006, -7.199], [-3.102, 5.393, -7.193], [-4.664, 2.671, -7.186], [-0.004, 0.007, -7.174], [-1.542, 2.682, -7.166], [-3.113, 0.004, -7.16], [-4.667, -2.693, -7.149], [-4.674, -2.69, -5.257], [-6.206, -0.002, -5.28], [-3.111, -0.002, -5.265], [-4.654, 2.677, -5.271], [-0.003, 0.008, -5.273], [-1.548, 2.679, -5.269], [-3.101, 5.389, -5.273], [-6.215, -3.589, -4.668], [-1.551, 4.485, -4.695], [-4.665, -0.896, -4.678], [-6.21, 1.79, -4.691], [-1.554, -0.897, -4.683], [-3.107, 1.791, -4.679], [-4.655, 4.48, -4.699], [-6.212, -3.586, -2.781], [-1.553, 4.483, -2.781], [-4.659, -0.897, -2.781], [-6.212, 1.793, -2.781], [-1.553, -0.897, -2.781], [-3.106, 1.793, -2.781], [-4.659, 4.483, -2.781], [-4.659, -2.69, -2.193], [-6.212, 0.0, -2.193], [-3.106, 0.0, -2.193], [-4.659, 2.69, -2.193], [0.0, 0.0, -2.193], [-1.553, 2.69, -2.193], [-3.106, 5.38, -2.193], [-4.659, -2.69, -0.294], [-6.212, 0.0, -0.294], [-3.106, 0.0, -0.294], [-4.659, 2.69, -0.294], [0.0, 0.0, -0.294], [-1.553, 2.69, -0.294], [-3.106, 5.38, -0.294], [-6.212, -3.586, 0.294], [-1.553, 4.483, 0.294], [-4.659, -0.897, 0.294], [-6.212, 1.793, 0.294], [-1.553, -0.897, 0.294], [-3.106, 1.793, 0.294], [-4.659, 4.483, 0.294], [-6.212, -3.586, 2.193], [-1.553, 4.483, 2.193], [-4.659, -0.897, 2.193], [-6.212, 1.793, 2.193], [-1.553, -0.897, 2.193], [-3.106, 1.793, 2.193], [-4.659, 4.483, 2.193], [-4.659, -2.69, 2.781], [-6.212, 0.0, 2.781], [-3.106, 0.0, 2.781], [-4.659, 2.69, 2.781], [0.0, 0.0, 2.781], [-1.553, 2.69, 2.781], [-3.106, 5.38, 2.781], [-4.657, -2.695, 4.692], [-6.207, 0.003, 4.695], [-3.105, 0.003, 4.687], [-4.657, 2.69, 4.692], [0.001, -0.0, 4.688], [-1.555, 2.69, 4.693], [-3.114, 5.38, 4.688], [-6.213, -3.588, 5.263], [-1.558, 4.489, 5.25], [-4.65, -0.902, 5.26], [-6.21, 1.801, 5.265], [-1.554, -0.895, 5.259], [-3.109, 1.792, 5.268], [-4.659, 4.478, 5.276], [-1.559, 4.506, 7.153], [-1.553, -0.892, 7.164], [-4.64, -0.914, 7.172], [-6.222, -3.585, 7.179], [-6.208, 1.806, 7.186], [-3.109, 1.793, 7.191], [-4.659, 4.469, 7.207], [-6.197, -0.004, 7.689], [-1.558, 2.72, 7.714], [-3.109, 5.398, 7.746], [-4.669, -2.706, 7.748], [-0.014, -0.0, 7.75], [-3.092, -0.005, 7.755], [-4.655, 2.675, 7.778], [-6.16, -0.016, 9.583], [-1.561, 2.789, 9.622], [-3.124, 5.403, 9.664], [-0.025, 0.001, 9.67], [-3.096, -0.005, 9.676], [-4.688, -2.736, 9.699], [-4.654, 2.645, 9.765], [-4.643, -0.92, 10.186], [-1.533, 4.583, 10.188], [-6.26, 1.75, 10.212], [-4.651, 4.467, 10.219], [-6.296, -3.591, 10.228], [-3.032, 1.782, 10.252], [-1.564, -0.891, 10.406], [-7.279, 0.72, 12.528], [-1.578, 1.513, 12.572], [-4.557, -1.199, 12.891], [-4.51, 4.54, 12.903], [-1.927, -1.074, 12.974], [-2.687, 3.08, 15.857], [-5.75, 0.403, 15.892], [-1.878, -0.958, 15.761], [-5.02, -3.65, 15.892], [-5.007, 2.642, 17.116], [-1.879, 5.32, 17.061], [-4.207, -1.408, 17.087], [-1.148, 1.281, 17.083], [-4.193, 4.881, 18.331], [-7.355, 2.184, 18.334], [-3.467, 0.83, 18.352], [-6.542, -1.866, 18.324]]}, "structure_relaxed_in_r2scan": {"lattice_angstrom": [[-1.553, 8.069, 0.0], [-6.212, -5.38, 0.0], [0.844, 0.199, 36.011]], "species": ["Te", "Te", "Te", "Te", "Rh", "Rh", "Rh", "Rh", "Te", "Te", "Te", "Te", "N", "N", "N", "N", "N", "N", "N", "Al", "Al", "Al", "Al", "Al", "Al", "Al", "N", "N", "N", "N", "N", "N", "N", "Al", "Al", "Al", "Al", "Al", "Al", "Al", "N", "N", "N", "N", "N", "N", "N", "Al", "Al", "Al", "Al", "Al", "Al", "Al", "N", "N", "N", "N", "N", "N", "N", "Al", "Al", "Al", "Al", "Al", "Al", "Al", "N", "N", "N", "N", "N", "N", "N", "Al", "Al", "Al", "Al", "Al", "Al", "Al", "N", "N", "N", "N", "N", "N", "N", "Al", "Al", "Al", "Al", "Al", "Al", "Al", "N", "N", "N", "N", "N", "N", "N", "Al", "Al", "Al", "Al", "Al", "Al", "Al", "N", "N", "N", "N", "N", "N", "N", "Al", "Al", "Al", "Al", "Al", "Al", "Al", "N", "N", "N", "N", "N", "N", "N", "Al", "Al", "Al", "Al", "Al", "Al", "Al", "Te", "Te", "Te", "Te", "Rh", "Te", "Te", "Te", "Te", "Rh", "Rh", "Rh", "Rh", "Te", "Te", "Te", "Te"], "cartesian_positions_angstrom": [[-5.826, -3.758, -14.945], [-2.727, -1.136, -14.851], [-3.537, 3.03, -14.81], [-6.659, 0.297, -14.799], [-1.923, 1.145, -13.606], [-5.08, -1.535, -13.561], [-5.869, 2.569, -13.508], [-2.786, 5.209, -13.37], [-1.884, 7.544, -12.364], [-1.259, 3.303, -12.349], [-4.123, 0.598, -12.336], [-5.279, 4.819, -12.281], [-3.199, 0.055, -10.312], [-0.062, -0.05, -10.303], [-1.499, 2.756, -10.281], [-4.56, -2.77, -10.286], [-6.214, -0.013, -10.149], [-4.664, 2.706, -10.083], [-3.129, 5.384, -10.002], [-6.176, -3.607, -9.735], [-4.704, -0.91, -9.685], [-6.172, 1.753, -9.672], [-3.128, 1.848, -9.671], [-1.642, -0.926, -9.654], [-1.554, 4.576, -9.604], [-4.588, 4.433, -9.518], [-6.199, -3.588, -7.829], [-4.638, -0.92, -7.768], [-3.075, 1.789, -7.762], [-1.566, -0.849, -7.751], [-6.238, 1.794, -7.741], [-1.544, 4.461, -7.7], [-4.675, 4.482, -7.646], [-6.205, -0.006, -7.193], [-3.101, 5.395, -7.196], [-4.663, 2.674, -7.186], [-0.002, 0.008, -7.17], [-1.539, 2.681, -7.163], [-3.11, 0.006, -7.158], [-4.664, -2.692, -7.146], [-4.674, -2.69, -5.252], [-6.203, -0.0, -5.273], [-3.111, -0.001, -5.26], [-4.653, 2.678, -5.267], [-0.001, 0.009, -5.268], [-1.546, 2.679, -5.263], [-3.1, 5.391, -5.269], [-6.214, -3.588, -4.67], [-1.55, 4.486, -4.699], [-4.663, -0.896, -4.68], [-6.208, 1.791, -4.693], [-1.553, -0.896, -4.686], [-3.106, 1.792, -4.683], [-4.653, 4.481, -4.704], [-6.212, -3.586, -2.781], [-1.553, 4.483, -2.781], [-4.659, -0.897, -2.781], [-6.212, 1.793, -2.781], [-1.553, -0.897, -2.781], [-3.106, 1.793, -2.781], [-4.659, 4.483, -2.781], [-4.659, -2.69, -2.193], [-6.212, 0.0, -2.193], [-3.106, 0.0, -2.193], [-4.659, 2.69, -2.193], [0.0, 0.0, -2.193], [-1.553, 2.69, -2.193], [-3.106, 5.38, -2.193], [-4.659, -2.69, -0.294], [-6.212, 0.0, -0.294], [-3.106, 0.0, -0.294], [-4.659, 2.69, -0.294], [0.0, 0.0, -0.294], [-1.553, 2.69, -0.294], [-3.106, 5.38, -0.294], [-6.212, -3.586, 0.294], [-1.553, 4.483, 0.294], [-4.659, -0.897, 0.294], [-6.212, 1.793, 0.294], [-1.553, -0.897, 0.294], [-3.106, 1.793, 0.294], [-4.659, 4.483, 0.294], [-6.212, -3.586, 2.193], [-1.553, 4.483, 2.193], [-4.659, -0.897, 2.193], [-6.212, 1.793, 2.193], [-1.553, -0.897, 2.193], [-3.106, 1.793, 2.193], [-4.659, 4.483, 2.193], [-4.659, -2.69, 2.781], [-6.212, 0.0, 2.781], [-3.106, 0.0, 2.781], [-4.659, 2.69, 2.781], [0.0, 0.0, 2.781], [-1.553, 2.69, 2.781], [-3.106, 5.38, 2.781], [-4.657, -2.698, 4.689], [-6.207, 0.001, 4.691], [-3.106, 0.001, 4.686], [-4.657, 2.689, 4.688], [0.001, -0.002, 4.686], [-1.555, 2.689, 4.69], [-3.114, 5.378, 4.686], [-6.214, -3.589, 5.266], [-1.558, 4.488, 5.252], [-4.651, -0.906, 5.261], [-6.209, 1.798, 5.268], [-1.554, -0.897, 5.261], [-3.11, 1.792, 5.272], [-4.66, 4.475, 5.279], [-1.559, 4.502, 7.148], [-1.554, -0.898, 7.159], [-4.641, -0.921, 7.166], [-6.223, -3.589, 7.174], [-6.209, 1.801, 7.181], [-3.109, 1.791, 7.187], [-4.662, 4.463, 7.201], [-6.195, -0.009, 7.7], [-1.557, 2.718, 7.726], [-3.111, 5.391, 7.754], [-4.669, -2.712, 7.764], [-0.015, -0.006, 7.759], [-3.095, -0.009, 7.759], [-4.657, 2.671, 7.795], [-6.162, -0.021, 9.579], [-1.56, 2.78, 9.621], [-3.126, 5.393, 9.655], [-0.025, -0.007, 9.662], [-3.099, -0.009, 9.66], [-4.686, -2.743, 9.698], [-4.659, 2.639, 9.765], [-4.642, -0.923, 10.194], [-1.534, 4.575, 10.195], [-6.269, 1.741, 10.227], [-4.649, 4.466, 10.249], [-6.297, -3.604, 10.242], [-3.034, 1.776, 10.261], [-1.574, -0.901, 10.412], [-7.305, 0.695, 12.533], [-1.592, 1.481, 12.566], [-4.572, -1.209, 12.887], [-4.513, 4.518, 12.923], [-1.946, -1.092, 12.942], [-2.674, 3.13, 15.834], [-5.732, 0.44, 15.89], [-1.867, -0.913, 15.767], [-5.005, -3.603, 15.908], [-4.985, 2.676, 17.108], [-1.866, 5.367, 17.048], [-4.196, -1.37, 17.083], [-1.14, 1.332, 17.062], [-4.157, 4.912, 18.349], [-7.334, 2.234, 18.342], [-3.453, 0.86, 18.381], [-6.548, -1.823, 18.347]]}}, {"contact_face": "(10-10)", "contact_strains_percent": [5.2, -2.6], "area_angstrom2": 66.8, "formula": "Al72N72Rh12Te26", "electron_barrier_eV": 1.49, "hole_barrier_eV": 4.12, "interface_energy_J_per_m2": 2.24, "rough_electron_barrier_at_the_opposite_face_eV": 3.96, "k_mesh": [6, 2, 1], "largest_force_eV_per_angstrom": 0.011, "relaxation_settled": true, "thickest_mixed_layer_angstrom": 0.0, "contact_atoms": 38, "contact_atoms_over_3.6_angstrom_from_the_semiconductors": 29, "structure_from_the_learned_potential": {"lattice_angstrom": [[0.0, 5.38, 0.0], [-12.424, 0.0, 0.0], [2.553, 1.647, 37.918]], "species": ["Te", "Te", "Rh", "Te", "Rh", "Rh", "Te", "Te", "N", "N", "N", "N", "N", "N", "N", "N", "Al", "Al", "Al", "Al", "Al", "Al", "Al", "Al", "N", "N", "N", "N", "N", "N", "N", "N", "Al", "Al", "Al", "Al", "Al", "Al", "Al", "Al", "N", "N", "N", "N", "N", "N", "N", "N", "Al", "Al", "Al", "Al", "Al", "Al", "Al", "Al", "N", "N", "N", "N", "N", "N", "N", "N", "Al", "Al", "Al", "Al", "Al", "Al", "Al", "Al", "N", "N", "N", "N", "N", "N", "N", "N", "Al", "Al", "Al", "Al", "Al", "Al", "Al", "Al", "N", "N", "N", "N", "N", "N", "N", "N", "Al", "Al", "Al", "Al", "Al", "Al", "Al", "Al", "N", "N", "N", "N", "N", "N", "N", "N", "Al", "Al", "Al", "Al", "Al", "Al", "Al", "Al", "N", "N", "N", "N", "N", "N", "N", "N", "Al", "Al", "Al", "Al", "Al", "Al", "Al", "Al", "N", "N", "N", "N", "N", "N", "N", "N", "Al", "Al", "Al", "Al", "Al", "Al", "Al", "Al", "Te", "Te", "Te", "Te", "Te", "Te", "Rh", "Rh", "Rh", "Te", "Te", "Te", "Te", "Te", "Te", "Rh", "Rh", "Rh", "Te", "Te", "Te", "Te", "Te", "Te", "Rh", "Rh", "Rh", "Te", "Te", "Te"], "cartesian_positions_angstrom": [[-2.281, 5.216, -13.724], [-10.152, 5.217, -13.724], [-12.425, 0.909, -12.677], [-6.216, 5.317, -12.318], [-3.89, 1.239, -12.208], [-8.539, 1.236, -12.206], [-1.786, 2.626, -12.078], [-10.644, 2.627, -12.079], [-0.001, 0.08, -10.327], [-4.64, 2.596, -10.284], [-7.787, 2.595, -10.283], [-9.281, 0.044, -10.262], [-3.145, 0.042, -10.259], [-6.213, 5.279, -10.222], [-1.568, 2.738, -10.045], [-10.858, 2.738, -10.046], [-7.816, 4.389, -9.747], [-4.61, 4.39, -9.747], [-6.213, 1.77, -9.745], [-10.872, 4.615, -9.703], [-1.554, 4.614, -9.702], [-12.425, 1.782, -9.59], [-9.252, 1.76, -9.567], [-3.174, 1.759, -9.566], [-4.655, 4.453, -7.8], [-7.77, 4.453, -7.801], [-6.212, 1.766, -7.799], [-10.876, 4.516, -7.776], [-1.548, 4.516, -7.776], [-0.0, 1.811, -7.72], [-9.319, 1.791, -7.698], [-3.106, 1.791, -7.698], [-6.212, 5.355, -7.215], [-7.745, 2.677, -7.177], [-4.679, 2.676, -7.177], [-9.305, 5.366, -7.172], [-3.12, 5.366, -7.172], [-1.559, 2.718, -7.162], [-10.865, 2.718, -7.162], [-12.424, 0.013, -7.153], [-9.312, -0.008, -5.269], [-10.871, 2.7, -5.264], [-6.212, 5.372, -5.294], [-7.756, 2.686, -5.272], [-3.112, 5.372, -5.269], [-4.668, 2.686, -5.272], [-0.0, 0.002, -5.26], [-1.553, 2.699, -5.264], [-10.868, 4.488, -4.675], [-0.0, 1.8, -4.681], [-7.759, 4.477, -4.684], [-9.315, 1.792, -4.69], [-4.665, 4.477, -4.684], [-6.212, 1.782, -4.685], [-1.557, 4.487, -4.675], [-3.11, 1.792, -4.69], [-10.871, 4.483, -2.781], [0.0, 1.793, -2.781], [-7.765, 4.483, -2.781], [-9.318, 1.793, -2.781], [-4.659, 4.483, -2.781], [-6.212, 1.793, -2.781], [-1.553, 4.483, -2.781], [-3.106, 1.793, -2.781], [-9.318, 0.0, -2.193], [-10.871, 2.69, -2.193], [-6.212, 5.38, -2.193], [-7.765, 2.69, -2.193], [-3.106, 5.38, -2.193], [-4.659, 2.69, -2.193], [0.0, 0.0, -2.193], [-1.553, 2.69, -2.193], [-9.318, 0.0, -0.294], [-10.871, 2.69, -0.294], [-6.212, 5.38, -0.294], [-7.765, 2.69, -0.294], [-3.106, 5.38, -0.294], [-4.659, 2.69, -0.294], [0.0, 0.0, -0.294], [-1.553, 2.69, -0.294], [-10.871, 4.483, 0.294], [0.0, 1.793, 0.294], [-7.765, 4.483, 0.294], [-9.318, 1.793, 0.294], [-4.659, 4.483, 0.294], [-6.212, 1.793, 0.294], [-1.553, 4.483, 0.294], [-3.106, 1.793, 0.294], [-10.871, 4.483, 2.193], [0.0, 1.793, 2.193], [-7.765, 4.483, 2.193], [-9.318, 1.793, 2.193], [-4.659, 4.483, 2.193], [-6.212, 1.793, 2.193], [-1.553, 4.483, 2.193], [-3.106, 1.793, 2.193], [-9.318, 0.0, 2.781], [-10.871, 2.69, 2.781], [-6.212, 5.38, 2.781], [-7.765, 2.69, 2.781], [-3.106, 5.38, 2.781], [-4.659, 2.69, 2.781], [0.0, 0.0, 2.781], [-1.553, 2.69, 2.781], [-9.325, -0.007, 4.686], [-10.88, 2.694, 4.7], [-6.205, 5.372, 4.686], [-7.765, 2.691, 4.705], [-3.102, 5.38, 4.698], [-4.65, 2.694, 4.7], [-0.004, 0.0, 4.698], [-1.553, 2.695, 4.704], [-10.88, 4.488, 5.266], [-0.007, 1.79, 5.266], [-7.765, 4.498, 5.244], [-9.33, 1.783, 5.234], [-4.65, 4.488, 5.266], [-6.2, 1.783, 5.233], [-1.553, 4.488, 5.277], [-3.099, 1.789, 5.266], [-9.329, 1.77, 7.14], [-6.2, 1.77, 7.14], [-7.764, 4.511, 7.174], [-3.1, 1.788, 7.191], [-0.004, 1.789, 7.192], [-4.647, 4.493, 7.206], [-10.881, 4.493, 7.206], [-1.552, 4.493, 7.213], [-7.764, 2.684, 7.594], [-4.665, 2.683, 7.698], [-10.864, 2.683, 7.699], [-1.553, 2.694, 7.744], [-6.202, -0.0, 7.743], [-9.327, 5.379, 7.743], [-0.011, 0.01, 7.789], [-3.094, 0.01, 7.79], [-7.764, 2.685, 9.449], [-4.712, 2.67, 9.599], [-10.817, 2.671, 9.6], [-1.554, 2.689, 9.659], [-6.208, 5.372, 9.772], [-9.321, 5.372, 9.772], [-0.011, 0.028, 9.778], [-3.092, 0.026, 9.781], [-7.765, 4.414, 10.171], [-6.271, 1.826, 10.161], [-9.259, 1.827, 10.161], [-12.395, 1.86, 10.247], [-3.138, 1.858, 10.249], [-4.641, 4.431, 10.27], [-10.89, 4.432, 10.271], [-1.55, 4.428, 10.368], [-7.77, 2.753, 12.355], [-12.035, 3.349, 12.487], [-3.517, 3.339, 12.492], [-1.57, 0.765, 14.325], [-9.886, 0.705, 14.349], [-5.685, 0.697, 14.34], [-11.934, 2.271, 15.077], [-3.637, 2.26, 15.075], [-7.78, 2.201, 15.052], [-1.578, 3.724, 15.982], [-5.728, 3.684, 15.947], [-9.835, 3.683, 15.947], [-3.638, 1.377, 17.549], [-7.776, 1.398, 17.56], [-11.942, 1.408, 17.558], [-5.694, 2.8, 18.532], [-9.858, 2.811, 18.521], [-1.596, 2.805, 18.541], [-3.65, 4.074, 19.675], [-7.769, 4.105, 19.6], [-11.945, 4.112, 19.603], [-5.669, 1.5, 20.827], [-9.869, 1.529, 20.809], [-1.638, 1.497, 20.836], [-7.726, 2.782, 21.914], [-12.009, 2.786, 21.917], [-3.655, 2.781, 21.954], [-5.632, 3.953, 23.264], [-9.867, 3.939, 22.953], [-1.682, 3.959, 23.264]]}, "structure_relaxed_in_r2scan": {"lattice_angstrom": [[0.0, 5.38, 0.0], [-12.424, 0.0, 0.0], [2.568, 1.503, 37.892]], "species": ["Te", "Te", "Rh", "Te", "Rh", "Rh", "Te", "Te", "N", "N", "N", "N", "N", "N", "N", "N", "Al", "Al", "Al", "Al", "Al", "Al", "Al", "Al", "N", "N", "N", "N", "N", "N", "N", "N", "Al", "Al", "Al", "Al", "Al", "Al", "Al", "Al", "N", "N", "N", "N", "N", "N", "N", "N", "Al", "Al", "Al", "Al", "Al", "Al", "Al", "Al", "N", "N", "N", "N", "N", "N", "N", "N", "Al", "Al", "Al", "Al", "Al", "Al", "Al", "Al", "N", "N", "N", "N", "N", "N", "N", "N", "Al", "Al", "Al", "Al", "Al", "Al", "Al", "Al", "N", "N", "N", "N", "N", "N", "N", "N", "Al", "Al", "Al", "Al", "Al", "Al", "Al", "Al", "N", "N", "N", "N", "N", "N", "N", "N", "Al", "Al", "Al", "Al", "Al", "Al", "Al", "Al", "N", "N", "N", "N", "N", "N", "N", "N", "Al", "Al", "Al", "Al", "Al", "Al", "Al", "Al", "N", "N", "N", "N", "N", "N", "N", "N", "Al", "Al", "Al", "Al", "Al", "Al", "Al", "Al", "Te", "Te", "Te", "Te", "Te", "Te", "Rh", "Rh", "Rh", "Te", "Te", "Te", "Te", "Te", "Te", "Rh", "Rh", "Rh", "Te", "Te", "Te", "Te", "Te", "Te", "Rh", "Rh", "Rh", "Te", "Te", "Te"], "cartesian_positions_angstrom": [[-2.212, 5.228, -13.758], [-10.21, 5.23, -13.76], [-12.424, 1.003, -12.682], [-6.212, 5.261, -12.326], [-3.865, 1.185, -12.226], [-8.559, 1.186, -12.226], [-1.823, 2.636, -12.063], [-10.602, 2.638, -12.063], [-0.0, 0.079, -10.29], [-4.639, 2.603, -10.262], [-7.785, 2.604, -10.262], [-9.278, 0.044, -10.245], [-3.146, 0.044, -10.245], [-6.212, 5.289, -10.218], [-1.577, 2.736, -10.035], [-10.847, 2.736, -10.034], [-7.813, 4.396, -9.736], [-4.611, 4.395, -9.736], [-6.212, 1.78, -9.746], [-10.868, 4.615, -9.693], [-1.556, 4.615, -9.693], [-12.424, 1.785, -9.594], [-9.247, 1.759, -9.559], [-3.177, 1.759, -9.559], [-4.657, 4.457, -7.785], [-7.767, 4.457, -7.785], [-6.212, 1.765, -7.787], [-10.873, 4.514, -7.76], [-1.551, 4.513, -7.76], [-0.0, 1.814, -7.712], [-9.317, 1.791, -7.685], [-3.106, 1.791, -7.685], [-6.212, 5.358, -7.211], [-7.743, 2.678, -7.179], [-4.68, 2.678, -7.179], [-9.304, 5.366, -7.169], [-3.12, 5.366, -7.169], [-1.559, 2.717, -7.162], [-10.865, 2.717, -7.163], [-12.424, 0.014, -7.158], [-9.312, -0.007, -5.259], [-10.87, 2.699, -5.257], [-6.212, 5.373, -5.284], [-7.756, 2.687, -5.265], [-3.112, 5.372, -5.26], [-4.668, 2.687, -5.265], [-0.0, 0.004, -5.255], [-1.554, 2.7, -5.257], [-10.868, 4.488, -4.682], [0.0, 1.801, -4.688], [-7.759, 4.478, -4.691], [-9.313, 1.793, -4.698], [-4.665, 4.478, -4.69], [-6.212, 1.784, -4.692], [-1.555, 4.488, -4.682], [-3.11, 1.793, -4.698], [-10.871, 4.483, -2.781], [0.0, 1.793, -2.781], [-7.765, 4.483, -2.781], [-9.318, 1.793, -2.781], [-4.659, 4.483, -2.781], [-6.212, 1.793, -2.781], [-1.553, 4.483, -2.781], [-3.106, 1.793, -2.781], [-9.318, 0.0, -2.193], [-10.871, 2.69, -2.193], [-6.212, 5.38, -2.193], [-7.765, 2.69, -2.193], [-3.106, 5.38, -2.193], [-4.659, 2.69, -2.193], [0.0, 0.0, -2.193], [-1.553, 2.69, -2.193], [-9.318, 0.0, -0.294], [-10.871, 2.69, -0.294], [-6.212, 5.38, -0.294], [-7.765, 2.69, -0.294], [-3.106, 5.38, -0.294], [-4.659, 2.69, -0.294], [0.0, 0.0, -0.294], [-1.553, 2.69, -0.294], [-10.871, 4.483, 0.294], [0.0, 1.793, 0.294], [-7.765, 4.483, 0.294], [-9.318, 1.793, 0.294], [-4.659, 4.483, 0.294], [-6.212, 1.793, 0.294], [-1.553, 4.483, 0.294], [-3.106, 1.793, 0.294], [-10.871, 4.483, 2.193], [0.0, 1.793, 2.193], [-7.765, 4.483, 2.193], [-9.318, 1.793, 2.193], [-4.659, 4.483, 2.193], [-6.212, 1.793, 2.193], [-1.553, 4.483, 2.193], [-3.106, 1.793, 2.193], [-9.318, 0.0, 2.781], [-10.871, 2.69, 2.781], [-6.212, 5.38, 2.781], [-7.765, 2.69, 2.781], [-3.106, 5.38, 2.781], [-4.659, 2.69, 2.781], [0.0, 0.0, 2.781], [-1.553, 2.69, 2.781], [-9.325, -0.006, 4.679], [-10.879, 2.697, 4.694], [-6.205, 5.373, 4.678], [-7.765, 2.693, 4.697], [-3.103, 5.382, 4.693], [-4.651, 2.697, 4.694], [-0.003, 0.003, 4.693], [-1.553, 2.697, 4.698], [-10.879, 4.491, 5.276], [-0.006, 1.792, 5.273], [-7.765, 4.501, 5.252], [-9.33, 1.784, 5.239], [-4.651, 4.491, 5.276], [-6.2, 1.783, 5.239], [-1.553, 4.49, 5.284], [-3.1, 1.791, 5.273], [-9.33, 1.771, 7.129], [-6.2, 1.771, 7.129], [-7.765, 4.514, 7.165], [-3.103, 1.792, 7.183], [-0.004, 1.792, 7.183], [-4.649, 4.497, 7.201], [-10.881, 4.497, 7.201], [-1.553, 4.497, 7.205], [-7.765, 2.685, 7.61], [-4.67, 2.685, 7.717], [-10.861, 2.685, 7.718], [-1.554, 2.698, 7.761], [-6.204, 0.004, 7.774], [-9.326, 5.383, 7.774], [-0.013, 0.014, 7.813], [-3.094, 0.014, 7.814], [-7.765, 2.688, 9.439], [-4.716, 2.674, 9.597], [-10.815, 2.674, 9.6], [-1.556, 2.688, 9.651], [-6.208, 5.378, 9.769], [-9.323, 5.378, 9.768], [-0.016, 0.031, 9.768], [-3.09, 0.029, 9.771], [-7.765, 4.407, 10.204], [-6.281, 1.84, 10.192], [-9.249, 1.84, 10.193], [-12.395, 1.864, 10.259], [-3.139, 1.862, 10.261], [-4.634, 4.433, 10.296], [-10.897, 4.434, 10.295], [-1.552, 4.421, 10.415], [-7.773, 2.793, 12.372], [-12.042, 3.363, 12.485], [-3.522, 3.343, 12.49], [-1.566, 0.811, 14.336], [-9.89, 0.761, 14.334], [-5.685, 0.743, 14.35], [-11.928, 2.328, 15.074], [-3.636, 2.311, 15.083], [-7.789, 2.271, 15.026], [-1.577, 3.765, 16.016], [-5.725, 3.723, 15.981], [-9.838, 3.74, 15.978], [-3.638, 1.363, 17.526], [-7.783, 1.38, 17.521], [-11.934, 1.392, 17.532], [-5.695, 2.754, 18.514], [-9.853, 2.754, 18.53], [-1.595, 2.756, 18.53], [-3.648, 4.011, 19.692], [-7.762, 4.067, 19.599], [-11.945, 4.068, 19.599], [-5.669, 1.44, 20.798], [-9.854, 1.45, 20.789], [-1.625, 1.433, 20.813], [-7.714, 2.668, 21.888], [-11.999, 2.665, 21.89], [-3.648, 2.692, 21.928], [-5.623, 3.872, 23.269], [-9.856, 3.852, 22.928], [-1.669, 3.869, 23.269]]}}], "notes_on_the_results": {"notes": ["the search could add or remove atoms at the chemical potentials given, as if from a reservoir, and the interface energy includes what that gained; had the two crystals been their only source, with pure elements left over, the same cells would give 2.21 J/m², or less if those elements reacted in turn"]}, "run_times": ["structure search with the learned potential PET-MAD, 2 runs (155 to 182 atoms): 655 to 791 s each on 16 vCPUs (Intel Xeon).", "r²SCAN relaxation in our DFT code, 2 runs (155 to 182 atoms): 276 to 922 s each on 16 vCPUs (Intel Xeon).", "r²SCAN single point in our DFT code (155 atoms): 597 s on 16 vCPUs (Intel Xeon).", "r²SCAN single point in our DFT code (182 atoms): 171 s on 16 vCPUs (Intel Xeon)."]}